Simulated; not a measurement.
{"formula": "MgZnSe2", "space_group": "Pmc2_1", "property": "self-trapping of a carrier as a small polaron", "of": {"carrier": "electron"}, "method": {"name": "r²SCAN+rVV10 supercell at one k-point, searched from several distortions in PBEsol, with the carrier's self-interaction avoided by taking its energy from an orbital of the distorted, neutral cell and its forces from a run with a twentieth of it", "program": "VASP 6.6.1, with our DFT code for the permittivities", "known_error": "In 34 cases in oxides and halides, of which only three were free holes, it agreed with measurement on whether a carrier traps itself."}, "notes": ["A starting distortion around a single atom was calculated for Zn, and for no other element.", "The remaining notes are on the crystal's structure and ground state.", "The gap in r²SCAN+rVV10 is typically 20 to 30% too narrow, by our tests."], "caution": "Some of these results are doubtful; see the notes after them.", "values": {"trapping_energy_eV": 0.0}, "structure": {"cell": {"a": 4.081, "b": 7.11, "c": 6.685}, "sites": [["Mg", "2a", 0, 0.1706, 0], ["Zn", "2b", 0.5, 0.3363, 0.4994], ["Se", "2a", 0, 0.1738, 0.3841], ["Se", "2b", 0.5, 0.3436, 0.8662]], "relaxed_in": "r²SCAN+rVV10", "starting_structure": "a calculated one from the Alexandria database"}, "ground_state": {"method": "r²SCAN+rVV10", "program": "our DFT code", "energy_above_hull_meV_per_atom": 27, "magnetic_order": "none"}, "notes_on_the_results": {"notes": ["The supercell has 48 atoms, and its images lie 9.8 Å apart. In that cell, at one mean-value k-point, away from Γ, VASP relaxed two starting distortions with PBEsol, in which none bound the electron, and then the likeliest of them with r²SCAN+rVV10. In r²SCAN+rVV10, at that k-point, the undistorted cell's lowest empty orbital is 55% on Se and 41% on Zn, counting only what lies within spheres about the atoms, which would miss much of it if it is s-like.", "No self-trapped electron was found. From the likeliest starting structure it spread too far to count as localised in both functionals, even when the forces that it exerts on the atoms were artificially increased. So the trapping energy is given as 0. A large polaron, wider than the cell, isn't ruled out.", "Another form of this crystal is 3 meV per atom lower, so this one may be unstable to a distortion that this supercell can't hold."]}, "run_times": {"this_property": ["Our DFT code, r²SCAN single point, 2 runs (8 atoms): 7 s (54 k-points) and 10 s (192 k-points) on 4 vCPUs (AMD EPYC).", "Our DFT code, r²SCAN single point with band energies, 2 runs (8 atoms, 54 k-points): 8 s (bands at 4 k-points) and 16 s (bands at 78 k-points) on 4 vCPUs (AMD EPYC).", "Our DFT code, r²SCAN DFPT Γ-point phonons, permittivity and Born charges with their ground state (8 atoms, 90 k-points, further k-points of its own for the field's response): 95 s on 16 vCPUs (Intel Xeon).", "pydefect, finite-size charge corrections: 2 s on 4 vCPUs (AMD EPYC)."]}}